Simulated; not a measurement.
{"formula": "CoRuAlGe", "space_group": "F-43m", "property": "magnetic moments under pressure", "method": {"name": "r²SCAN, from cells of slightly less and more volume with the shape and atoms relaxed, at 0 K", "program": "dft", "known_error": "In our tests of r²SCAN on three strongly magnetic metals, the net moment's fall with pressure was within 12% of the measured one in two of them, but three times too small in YFe₂, and in 29 crystals whose d ln m/d ln V was 1 or more, another meta-GGA found no magnetic order in half, and typically differed by a factor of two in the rest."}, "notes": ["The remaining notes are on the crystal's structure and ground state.", "r²SCAN puts the magnetic metals Cr, Fe and Co too low in energy beside many of their compounds, so one that has been made can seem unstable, most of all where that element is among its competing phases.", "r²SCAN can give a metal moments that are too large, or that the real one lacks, and can choose the wrong order."], "caution": "The crystal's structure or ground state is in some doubt; see the notes after the results.", "values": {"log_moment_slope_with_log_volume": 3.75, "hydrostatic_bulk_modulus_GPa": 201}, "structure": {"cell": {"a": 5.848}, "sites": [["Co", "4a", 0, 0, 0], ["Ru", "4b", 0.5, 0.5, 0.5], ["Al", "4c", 0.25, 0.25, 0.25], ["Ge", "4d", 0.75, 0.75, 0.75]], "relaxed_in": "r²SCAN", "starting_structure": "a calculated one from the Alexandria database"}, "ground_state": {"method": "r²SCAN", "program": "dft", "energy_above_hull_meV_per_atom": 98, "magnetic_order": "antiferromagnetic"}, "notes_on_the_results": {"notes": ["With 2% less and more volume (steps of 0.02 in ln V), and the shape and atoms relaxed, in the same magnetic order, the pressure changes by +4.23 and −3.79 GPa, which is a bulk modulus of 201 GPa.", "The integral of the spin density's size, which is 0.26 μB per atom, changes by −7.48% when squeezed and by +7.54% when stretched, so d ln m/d ln V is 3.75.", "The remaining notes are on the crystal's structure and ground state.", "In its magnetic order, a distortion strains the crystal by up to 0.3%, which is averaged out in the structure that is given."]}, "run_times": {"this_property": ["r²SCAN relaxation in a fixed cell, 7 runs (8 atoms, 864 k-points, spin-polarised, 1 step): 10 to 47 s each on 16 vCPUs, summing to 2.2 min."]}}